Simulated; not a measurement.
{"material": "GaN with Y on 33.3% of the cation sites, as a (0001) film at 0% biaxial strain", "wanted": "its permittivity, stiffness and piezoelectric constants", "series": ["GaN with 16 X on cation sites, in a cell of 48 formula units, as a film at 0% strain: the element X changes", "GaN with n Y on cation sites, in a cell of 48 formula units, as a film at 0% strain: the number n changes", "GaN with 16 Y on cation sites, in a cell of 48 formula units, as a film: the strain changes"], "method": "Plane-wave PAW DFT in our DFT code, at 0 K, in a neutral periodic cell of 48 formula units, Ga32Y16N48, with a smooth cutoff centred at 570 eV (510 in HSE06). Structures were searched with the learned potential PET-MAD, and relaxed on the forces of r²SCAN+rVV10. The cations are in one fixed quasi-random arrangement. The film is a bulk cell with no surfaces, whose plane is held at this strain from the same composition's stress-free wurtzite phase (positive is tensile). Its height is free. Values in r²SCAN, PBEsol and LDA are each relaxed again in that functional, on its own lattice. Gaps are between the last filled and the first empty level on four k-points that include Γ, after a search for lower electronic states, and HSE06's are on the r²SCAN+rVV10 structures. Optical permittivities and Born charges are by perturbation theory, on k-points that our DFT code refines. The ions' harmonic response, the stiffness and the Berry phases are by finite differences on a shifted 2×2×2 k-mesh.", "definitions": "Permittivities are relative and at fixed strain, stiffnesses are at fixed field, and piezoelectric constants are the proper ones. All are those of one domain, with no part from moving walls, hopping defects or a change of phase. Axis 3 is c, from a cation to the anion that it bonds along c, and the tensors are averaged about it. d33f = e33/C33 and e31f = e31 − e33·C13/C33 are a clamped film's, kt² = e33²/(e33² + ε₀·ε33·C33), and the sound speed is the longitudinal one at open circuit. Stiffnesses are the slopes of the stress in the strained state, and C13 is that of σ3. The effective polar frequency is that at which one vibration with all the Born charges' strength would give the ions' part of the permittivity. The shifts are means along axis 3, for a field or a strain along it, and linearity is tested only there. Coordinations are Hoppe's effective ones.", "known_errors": ["Mean errors of r²SCAN+rVV10 against measurements at room temperature, with marks that were set beforehand: undoped wurtzites' stiffness, 5% on 15 values (mark 10%); undoped wurtzites' piezoelectric constants, 17% on 6 values (mark 20%); undoped wurtzites' static permittivity, 8% on 5 values (mark 15%); d33 in wurtzite alloys other than AlScN, 57% on 4 values (mark 30%), which misses; their gain in d33, 37% on 6 changes with doping (mark 50%); wurtzites' optical permittivity, 12% on 11 values (mark 10%) and 37% on 5 changes with doping (mark 50%), which misses.", "For GaN alone, the sizes were off by these amounts: static permittivity +0 to +1% (2 values); stiffness −2 to +5% (5 values); optical permittivity +1% (1 value).", "Most alloys' measured values are films' or resonators', and laboratories differ by up to about half, so that error may not all be the method's. Strained films, GaN's piezoelectric constants and hosts other than AlN, GaN and ZnO weren't checked against measurements.", "Against denser k-meshes, in three alloys, the semilocal permittivities, stiffnesses and e33 moved by 0.2% at most, and the shears' e by under 2%.", "In 8 polar cells VASP, along our DFT code's patterns of shifts, differed on average by 12.6% in the ions' part of ε33, 1.2% in e33 and 0.3% in C33.", "In 12 nitride alloys, the standard deviation between two or three quasi-random arrangements was 0 to 8% in e33, 1 to 12% in d33f and 0 to 5% in ε33."], "phases": {"wurtzite": {"static_permittivity_33": {"r²SCAN+rVV10": 15.05, "r²SCAN": 15.17, "PBEsol": 15.86, "LDA": 15.36}, "static_permittivity_11": {"r²SCAN+rVV10": 11.6, "r²SCAN": 11.66, "PBEsol": 12.17, "LDA": 11.85}, "optical_permittivity_33": {"r²SCAN+rVV10": 6.05, "r²SCAN": 6.03, "PBEsol": 6.65, "LDA": 6.52}, "optical_permittivity_11": {"r²SCAN+rVV10": 6.02, "r²SCAN": 5.99, "PBEsol": 6.57, "LDA": 6.48}, "e33_C_per_m2": {"r²SCAN+rVV10": 1.88, "r²SCAN": 1.81, "PBEsol": 1.91, "LDA": 1.99}, "e31_C_per_m2": {"r²SCAN+rVV10": -0.71, "r²SCAN": -0.67, "PBEsol": -0.68, "LDA": -0.73}, "e15_C_per_m2": {"r²SCAN+rVV10": -0.39, "r²SCAN": -0.35, "PBEsol": -0.36, "LDA": -0.39}, "d33f_pm_per_V": {"r²SCAN+rVV10": 8.72, "r²SCAN": 8.46, "PBEsol": 9.48, "LDA": 9.28}, "e31f_C_per_m2": {"r²SCAN+rVV10": -1.74, "r²SCAN": -1.64, "PBEsol": -1.76, "LDA": -1.87}, "thickness_coupling_kt2_percent": {"r²SCAN+rVV10": 11.0, "r²SCAN": 10.2, "PBEsol": 11.4, "LDA": 11.9}, "C33_GPa": {"r²SCAN+rVV10": 216, "r²SCAN": 214, "PBEsol": 202, "LDA": 214}, "C11_GPa": {"r²SCAN+rVV10": 234, "r²SCAN": 233, "PBEsol": 226, "LDA": 238}, "C12_GPa": {"r²SCAN+rVV10": 129, "r²SCAN": 125, "PBEsol": 123, "LDA": 132}, "C13_GPa": {"r²SCAN+rVV10": 118, "r²SCAN": 115, "PBEsol": 114, "LDA": 123}, "C44_GPa": {"r²SCAN+rVV10": 62, "r²SCAN": 63, "PBEsol": 59, "LDA": 61}, "sound_speed_along_c_km_per_s": {"r²SCAN+rVV10": 6.54, "r²SCAN": 6.52, "PBEsol": 6.34, "LDA": 6.47}, "gap_eV": {"r²SCAN+rVV10": 2.26, "r²SCAN": 2.27, "PBEsol": 1.85, "LDA": 2.0, "HSE06": 3.06}, "lattice_constants_A": {"r²SCAN+rVV10": [3.398, 5.298], "r²SCAN": [3.405, 5.314], "PBEsol": [3.397, 5.293], "LDA": [3.367, 5.244]}, "what_explains_them_in_r²SCAN+rVV10": {"c_over_a": 1.559, "mean_u": 0.3899, "least_and_most_buckling_of_a_column_A": [0.31, 0.73], "volume_per_cation_site_A3": 26.48, "density_g_per_cm3": 5.652, "by_element": {"Ga": {"coordination": 3.9, "bond_A": 1.973, "bader_charge_e": 1.61, "born_charge_11_33_e": [2.71, 2.77], "shift_against_N_pm_per_MV_per_cm": 0.33, "shift_against_N_pm_per_percent_of_strain": 0.81}, "Y": {"coordination": 4.0, "bond_A": 2.232, "bader_charge_e": 1.98, "born_charge_11_33_e": [3.19, 3.44], "shift_against_N_pm_per_MV_per_cm": 0.61, "shift_against_N_pm_per_percent_of_strain": 2.58}, "N": {"coordination": 3.6, "bond_A": 2.021, "bader_charge_e": -1.73, "born_charge_11_33_e": [-2.87, -3.0]}}, "mean_stress_in_the_plane_GPa": 0.0, "effective_polar_frequency_11_33_per_cm": [483, 397], "ions'_part_of_the_permittivity_33": {"linear": 9.0, "between fields of ±1 MV/cm": 9.01}, "with_the_ions_clamped": {"e33_C_per_m2": -0.8, "C33_GPa": 335}, "ions'_part_of_e33_C_per_m2": {"linear": 2.68, "between strains of ±0.5%": 2.68}}}}, "changes": {"from": "GaN with Y on 33.3% of the cation sites, stress-free", "the wurtzite phase's static permittivity along c": {"r²SCAN+rVV10": 0.0, "r²SCAN": 0.0, "PBEsol": 0.0, "LDA": 0.0, "methods_agree_on_the_sign": "too close to tell"}, "the wurtzite phase's e33, in C/m²": {"r²SCAN+rVV10": 0.0, "r²SCAN": 0.0, "PBEsol": 0.0, "LDA": 0.0, "methods_agree_on_the_sign": "too close to tell"}, "the wurtzite phase's d33 with its plane clamped, in pm/V": {"r²SCAN+rVV10": 0.0, "r²SCAN": 0.0, "PBEsol": 0.01, "LDA": 0.01, "methods_agree_on_the_sign": "too close to tell"}, "the wurtzite phase's thickness coupling kt², in %": {"r²SCAN+rVV10": 0.0, "r²SCAN": 0.0, "PBEsol": 0.0, "LDA": 0.0, "methods_agree_on_the_sign": "too close to tell"}, "the wurtzite phase's C33, in GPa": {"r²SCAN+rVV10": 0, "r²SCAN": 0, "PBEsol": 0, "LDA": 0, "methods_agree_on_the_sign": "too close to tell"}}, "r²SCAN+rVV10_structure_of_the_wurtzite_phase": {"cell_A": [[10.193, 0.0, 0.0], [0.0, 11.77, 0.0], [0.0, 0.0, 10.595]], "fractional_positions": {"Ga": "0.9994 0.0156 0.9969; 0.1687 0.2407 0.9994; 0.9977 0.1570 0.2495; 0.9921 0.0110 0.5040; 0.1458 0.2570 0.5020; 0.9922 0.1720 0.7513; 0.1628 0.4126 0.7526; 0.9898 0.6715 0.2622; 0.1533 0.9279 0.2618; 0.9870 0.4938 0.5140; 0.9926 0.6712 0.7436; 0.1574 0.9211 0.7505; 0.3333 0.1691 0.2666; 0.5101 0.4046 0.2633; 0.5163 0.2475 0.4988; 0.3385 0.4955 0.0118; 0.5018 0.7455 0.9964; 0.5196 0.9202 0.2610; 0.5170 0.7490 0.5072; 0.5078 0.9091 0.7441; 0.8312 0.2452 0.9952; 0.6743 0.1579 0.2628; 0.6796 0.9952 0.5047; 0.8323 0.2479 0.5066; 0.6762 0.1623 0.7440; 0.8294 0.4118 0.7488; 0.6535 0.4980 0.9971; 0.8420 0.9211 0.2604; 0.6819 0.5019 0.5082; 0.8286 0.7506 0.5102; 0.6742 0.6686 0.7474; 0.8425 0.9252 0.7443", "Y": "0.1560 0.4062 0.2323; 0.9916 0.4936 0.9718; 0.1451 0.7604 0.0121; 0.1529 0.7558 0.4882; 0.3341 0.9963 0.0127; 0.5040 0.2583 0.0103; 0.3435 0.9997 0.4779; 0.3255 0.1619 0.7324; 0.5100 0.4165 0.7371; 0.3443 0.6741 0.2362; 0.3308 0.4906 0.4828; 0.3329 0.6711 0.7563; 0.6715 0.0014 0.9959; 0.8293 0.4088 0.2504; 0.8229 0.7585 0.9855; 0.6757 0.6689 0.2513", "N": "0.9982 0.0016 0.1873; 0.1668 0.2201 0.1860; 0.9907 0.1692 0.4378; 0.1337 0.4123 0.4411; 0.0003 0.0112 0.6886; 0.1393 0.2593 0.6866; 0.9996 0.1767 0.9384; 0.1854 0.4040 0.9525; 0.9896 0.5234 0.1808; 0.1513 0.7625 0.2308; 0.9718 0.6516 0.4483; 0.1439 0.9383 0.4407; 0.9966 0.4989 0.7081; 0.1479 0.7600 0.7036; 0.9910 0.6690 0.9226; 0.1504 0.9350 0.9348; 0.3412 0.0003 0.2346; 0.5056 0.2397 0.2223; 0.3286 0.1944 0.4549; 0.5300 0.4092 0.4515; 0.3342 0.9748 0.6930; 0.5197 0.2347 0.6822; 0.3281 0.1696 0.9417; 0.4921 0.4322 0.9425; 0.3504 0.4822 0.2099; 0.5158 0.7756 0.1769; 0.3525 0.6786 0.4520; 0.5340 0.9043 0.4425; 0.3144 0.4917 0.6915; 0.5222 0.7513 0.6890; 0.3321 0.6612 0.9811; 0.5019 0.8967 0.9262; 0.6769 0.0012 0.2089; 0.8346 0.2279 0.1823; 0.6754 0.1596 0.4475; 0.8321 0.4101 0.4613; 0.6735 0.9982 0.6926; 0.8328 0.2493 0.6911; 0.6770 0.1740 0.9263; 0.8029 0.4036 0.9366; 0.6492 0.4896 0.1820; 0.8514 0.7673 0.1952; 0.6736 0.6634 0.4588; 0.8405 0.9158 0.4487; 0.6917 0.5125 0.6896; 0.8336 0.7583 0.6977; 0.6481 0.6540 0.9345; 0.8543 0.9350 0.9255"}}, "run_times": ["one phase's search with PET-MAD, and its r²SCAN+rVV10 relaxations in our DFT code (96 atoms): 201 s on 4 vCPUs (AMD EPYC).", "one phase's search with PET-MAD, and its r²SCAN+rVV10 relaxations in our DFT code (96 atoms): 144 s on 8 vCPUs (AMD EPYC).", "one phase's r²SCAN+rVV10 relaxations in our DFT code as a clamped film, with starts and steps from PET-MAD (96 atoms): 176 s on 8 vCPUs (AMD EPYC).", "r²SCAN+rVV10 relaxations and responses to fields and strains, for 1 phase, in our DFT code (96 atoms): 7,665 s on 16 vCPUs (Intel Xeon Platinum 8488C).", "the phases relaxed again in r²SCAN, in our DFT code, with steps from PET-MAD (96 atoms): 73 s on 8 vCPUs (AMD EPYC).", "r²SCAN relaxations and responses to fields and strains, for 1 phase, in our DFT code (96 atoms): 91 s on one H100.", "the phases relaxed again in PBEsol, in our DFT code, with steps from PET-MAD (96 atoms): 87 s on 8 vCPUs (AMD EPYC).", "PBEsol relaxations and responses to fields and strains, for 1 phase, in our DFT code (96 atoms): 5,049 s on 16 vCPUs (Intel Xeon).", "the phases relaxed again in LDA, in our DFT code, with steps from PET-MAD (96 atoms): 77 s on 8 vCPUs (AMD EPYC).", "LDA relaxations and responses to fields and strains, for 1 phase, in our DFT code (96 atoms): 65 s on one H100.", "HSE06 single points in our DFT code, with a search for lower electronic states (96 atoms): 539 s on 16 vCPUs (AMD EPYC 9755)."]}